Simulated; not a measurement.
{"formula": "Rb2ZnBr4", "space_group": "P2_1/c", "property": "dielectric response", "method": {"name": "r²SCAN perturbation theory for the field, and r²SCAN+rVV10 finite displacements for the vibrations, at 0 K", "program": "dft", "known_error": "In our tests against measurements, in r²SCAN, electronic permittivities of main-group and closed-shell compounds were typically 4% too high (65 crystals), and static ones under 20 were 4% off (85, mostly measured at room temperature)."}, "notes": ["The indices and the reflectance, at normal incidence, hold well below the gap and above the vibrations, and the polarisability is by Clausius and Mossotti's relation. A single permittivity is a mean over directions, and the single index and the reflectance follow from the mean electronic permittivity. The principal indices are listed lowest first, and the birefringence is their spread.", "Tensors have x along a and y in the plane of a and b, and a Born tensor is that of the atom at its site's listed position, with a row for each direction of the field. An element's sites are numbered in the structure's order.", "The listed frequencies are harmonic, at Γ and transverse, with each degenerate set given once. Stability away from Γ wasn't calculated.", "The remaining notes are on the crystal's structure and ground state.", "The gap of a halide in r²SCAN+rVV10 is typically 25 to 35% too narrow, by our tests."], "caution": "Some of these results are doubtful; see the notes after them.", "structure": {"cell": {"a": 7.487, "b": 9.576, "c": 15.439, "beta": 120.88}, "sites": [["Rb", "4e", 0.1035, 0.0104, 0.3253], ["Rb", "4e", 0.3409, 0.1186, 0.1065], ["Zn", "4e", 0.3272, 0.7246, 0.0777], ["Br", "4e", 0.1012, 0.6875, 0.6332], ["Br", "4e", 0.2169, 0.6691, 0.4165], ["Br", "4e", 0.344, 0.0241, 0.5813], ["Br", "4e", 0.3304, 0.1897, 0.8041]], "relaxed_in": "r²SCAN+rVV10", "starting_structure": "a calculated one from the Materials Project"}, "values": {"static_permittivity": 6.22, "electronic_permittivity": 2.83, "ionic_permittivity": 3.39, "refractive_index": 1.68, "principal_refractive_indices": [1.677, 1.681, 1.691], "birefringence": 0.015, "reflectance_below_the_gap": 0.065, "electronic_polarisability_Å3_per_formula_unit": 21.5, "static_permittivity_tensor": [[7.19, 0, -0.22], [0, 5.34, 0], [-0.22, 0, 6.13]], "electronic_permittivity_tensor": [[2.82, 0, 0], [0, 2.86, 0], [0, 0, 2.81]], "born_charges_e": [{"site": "Rb1", "mean": 1.24, "tensor": [[1.21, 0.01, -0.02], [0.04, 1.22, -0.02], [0.06, 0.02, 1.3]]}, {"site": "Rb2", "mean": 1.25, "tensor": [[1.18, -0.02, 0.04], [0, 1.39, 0.01], [-0.03, 0.03, 1.18]]}, {"site": "Zn", "mean": 1.82, "tensor": [[1.8, -0.05, 0.05], [-0.04, 1.88, -0.01], [0.02, -0.04, 1.78]]}, {"site": "Br1", "mean": -1.07, "tensor": [[-1.36, -0.2, 0.22], [-0.14, -0.95, 0.1], [0.19, 0.05, -0.9]]}, {"site": "Br2", "mean": -1.09, "tensor": [[-0.88, 0.04, 0.13], [0.03, -0.95, -0.24], [0.14, -0.26, -1.45]]}, {"site": "Br3", "mean": -1.06, "tensor": [[-0.76, -0.02, -0.03], [-0.04, -1.59, 0.01], [-0.01, 0.01, -0.81]]}, {"site": "Br4", "mean": -1.1, "tensor": [[-1.2, -0.19, -0.39], [-0.14, -1.0, -0.17], [-0.36, -0.12, -1.1]]}], "infrared_active_frequencies_cm-1": [19, 21, 27, 36, 36, 42, 45, 47, 48, 51, 56, 59, 61, 64, 64, 66, 69, 72, 77, 77, 79, 81, 84, 86, 88, 92, 92, 95, 101, 105, 106, 181, 182, 210, 211, 215, 225, 231, 232], "permittivity_that_each_adds": [0.01, 0.25, 0.01, 0.0, 0.29, 0.22, 0.0, 0.0, 0.12, 0.01, 0.06, 0.24, 0.0, 0.49, 0.0, 0.11, 0.08, 0.03, 0.16, 0.07, 0.07, 0.07, 0.12, 0.18, 0.06, 0.04, 0.02, 0.13, 0.17, 0.01, 0.0, 0.0, 0.0, 0.01, 0.13, 0.12, 0.06, 0.06, 0.0], "other_optical_frequencies_cm-1": [12, 24, 33, 34, 37, 38, 41, 43, 45, 46, 47, 50, 51, 55, 56, 57, 60, 63, 66, 68, 75, 76, 82, 83, 83, 85, 89, 90, 94, 95, 96, 98, 102, 104, 182, 182, 208, 210, 212, 217, 230, 233], "highest_polar_longitudinal_frequency_cm-1": 243}, "ground_state": {"method": "r²SCAN+rVV10", "program": "dft", "energy_above_hull_meV_per_atom": 0, "magnetic_order": "none"}, "notes_on_the_results": {"notes": ["Of the 3.39 that the ions add to the mean permittivity, 0.49 comes from the vibration at 64 cm⁻¹ (kinetic energy 48% Br and 47% Rb) and 0.29 from that at 36 cm⁻¹ (77% Br and 23% Rb). The lowest vibration that adds 0.1 or more is at 21 cm⁻¹ (62% Br, 28% Rb and 11% Zn), and adds 0.25. The polar vibrations' mean frequency, weighted by what each adds and taken over inverse squares, is 49 cm⁻¹.", "The lowest optical vibration's kinetic energy is 63% Br and 32% Rb, and the highest one's 60% Zn and 39% Br.", "The lowest frequency is too near zero to tell whether the crystal would distort, since for such a vibration a real one under 20 cm⁻¹ can't be told from an imaginary one.", "The structure's symmetry forbids piezoelectricity."]}, "run_times": {"this_property": ["r²SCAN+rVV10 finite-difference Γ-point phonons with their ground state (28 atoms, 12 k-points): 5.1 min on 16 vCPUs (AMD EPYC).", "r²SCAN DFPT permittivity and Born charges with their ground state (28 atoms, 12 k-points, further k-points of its own for the field's response): 35 s on 16 vCPUs (AMD EPYC).", "Together these used 90 vCPU-minutes."]}}